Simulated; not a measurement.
{"formula": "Cs2PuBr2Cl4", "space_group": "I4/mmm", "property": "electric field gradients and quadrupole couplings", "method": {"name": "r²SCAN+U (U = 1 eV on Pu)", "program": "dft", "known_error": "In our tests on 74 crystals, none a known magnet or with a U, 83 quadrupole couplings lay typically 10% from the measured ones, but small ones can be far off, and in four salts with nearly degenerate d orbitals Fe's Mössbauer splittings were mostly 1.6 to 3 times too large."}, "notes": ["The gradients are for atoms at rest. Vzz is the tensor's principal value of largest size. A coupling is the size of eQVzz/h, for the isotope's tabulated quadrupole moment Q (Stone, IAEA, INDC(NDS)-0833, 2021).", "Spin–orbit coupling is left out, which can move the gradients at and beside Pu. In our tests it moved some heavy elements' by next to nothing, and Bi's in Bi₂Se₃ by over half.", "The gradients are those of the magnetic state, whose order, uneven filling of the orbitals or slight distortion can give a site a gradient or an asymmetry that the structure's symmetry forbids. Where it makes a site's atoms differ, the largest is given. An NQR line leaves out the hyperfine field of that order, which would split it.", "The remaining notes are on the crystal's structure and ground state.", "r²SCAN+U can choose the wrong magnetic order, or give one to a crystal that really has none."], "caution": "The crystal's structure or ground state is in some doubt; see the notes after the results.", "structure": {"cell": {"a": 7.713, "c": 10.787}, "sites": [["Cs", "4d", 0, 0.5, 0.25], ["Pu", "2a", 0, 0, 0], ["Br", "4e", 0, 0, 0.2564], ["Cl", "8h", 0.2383, 0.2383, 0]], "relaxed_in": "r²SCAN+U (U = 1 eV on Pu)", "starting_structure": "a calculated one from the Alexandria database"}, "values": {"sites": {"Cs": {"Vzz_1e21_V_per_m2": 0.95, "asymmetry": 0.31, "isotope": "133Cs", "quadrupole_coupling_size_MHz": 0.079, "highest_NQR_line_MHz": 0.017}, "Pu": {"Vzz_1e21_V_per_m2": null}, "Br": {"Vzz_1e21_V_per_m2": 9.56, "asymmetry": 0.15, "isotope": "79Br", "quadrupole_coupling_size_MHz": 71.4, "highest_NQR_line_MHz": 35.8}, "Cl": {"Vzz_1e21_V_per_m2": 3.92, "asymmetry": 0.11, "Vzz_axis": "at 12° to its shortest bond (to Pu)", "isotope": "35Cl", "quadrupole_coupling_size_MHz": 7.74, "highest_NQR_line_MHz": 3.88}}}, "ground_state": {"method": "r²SCAN+U", "program": "dft", "energy_above_hull_meV_per_atom": 3, "magnetic_order": "antiferromagnetic", "kind_of_order_is_decided_in_this_method": false}, "notes_on_the_results": {"notes": ["In 10²¹ V/m², Vzz comes out as −24.2 (asymmetry 0.60) at Pu. That isn't given as a value, since the f shell may be partly filled, and this calculation can't be relied on for which of its orbitals are filled.", "Among the atoms of Cl, Vzz lies along 2 different directions.", "By Löwdin's projections, Cl's p orbital along the axis of Vzz holds 1.74 electrons, and the two across it 1.81 each on average. These counts move charge from anions to cations, so they compare only between sites with like neighbours, and to about 0.03 electron. In our tests an imbalance of under 0.2 electron followed the gradient poorly.", "The remaining notes are on the crystal's structure and ground state.", "The ground state's moments on plutonium are the spins alone, without the orbital moments that spin–orbit coupling brings. The real moments on plutonium, and their order, may be quite different, or they may vanish.", "The magnetic order is undecided, since the lowest states are too close to rank with confidence. The spins lie 7.6 Å or more apart and hardly couple, so they would be paramagnetic at all but the lowest temperatures.", "An order of the f orbitals strains the crystal by up to 1.1% and shifts atoms by up to 0.06 Å, which is averaged out in the structure that is given.", "The electrons with a U may settle in several states, and this is the lowest that a search found in this cell. An order of f orbitals can distort a crystal far more here than it really does."]}, "run_times": {"this_property": ["r²SCAN+U single point with electric field gradients (18 atoms, 64 k-points, spin-polarised): 64 s on 16 vCPUs (Intel Xeon).", "r²SCAN+U single point (18 atoms, 64 k-points, spin-polarised): 33 s on 16 vCPUs (Intel Xeon).", "Together these used 26 vCPU-minutes."]}}